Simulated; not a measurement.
{"material": "amorphous As₃₁Ge₇Se₆₂", "family": "selector and phase-change alloys", "design": {"base": "Se", "second": "Ge", "second_percent": 7, "third": "As", "third_percent": 31, "fourth": null, "fourth_percent": 0}, "nominal_atomic_percent": {"As": 31.0, "Ge": 7.0, "Se": 62.0}, "method": "One cell of this glass, which learned potentials quenched from the melt and DFT then relaxed. One cell's values scatter about the glass's. The melts were cooled under a load, which was chosen to bring six trial glasses near their measured densities. So fast a quench leaves more disorder than a real glass has, and the composition may really crystallise or unmix. VASP then calculated the cells in r²SCAN+rVV10 at one k-point, without spin. A cell counts as relaxed if no force is over 0.15 eV/Å. A learned potential proposes how the ions follow a strain or a field, and directions in which it slides are pinned. That can leave one cell's modulus a fifth too high. The moduli are Voigt's averages, an upper bound. Neighbours are counted within 0.4 Å of the sum of their covalent radii but not across four-membered rings, and their means are over the atoms. The mean bond length averages each kind of bond's median. The formation energy is from the elements' crystals and molecules, whose runs had their own cutoff and k-meshes, with no correction. The electrons' responses are plain r²SCAN's. The spectrum is of independent electrons on a finer mesh, with the empty bands raised by HSE06's shift. Tauc's line is fitted where α is 100,000 to 400,000 per cm. The index is at 1550 nm, from that spectrum alone. The index leaves out the defects' absorption, below the Tauc gap or under 0.25 eV in r²SCAN. A nearly gapless cell's index can be a fifth from the others'.", "check_against_measurements": {"summary": "Against measurements on chalcogenide films and glasses, this method's mean error, and its root-mean-square error in a change, were: density 3% low and 4% (32 cases, and 1 with no value); Young's modulus 14% low and 20% (32 cases); index 7% high and 11% (18 cases); dielectric constant κ 4% high and 24% (8 cases, and 2 with no value); Tauc gap 22% low and 29% (27 cases). Over amorphous materials of all sorts, they were 1% high and 2% for 50 bond lengths, and 1% high and 13% for 53 coordination numbers. Between like materials the Tauc gap did no better than predicting no change. There were too few cases to judge dielectric constant κ. No formation energy or thermal conductivity was compared.", "properties": {"density": {"bar": "met", "least_change_taken_as_resolved": "10%"}, "Young's modulus": {"bar": "missed, with an error in a change of 20%, against a bar of 13% and 44% for predicting no change", "least_change_taken_as_resolved": "22%"}, "refractive index": {"bar": "missed, with an error in a change of 11%, against a bar of 3.5% and 22% for predicting no change", "least_change_taken_as_resolved": "13%"}, "mean bond length": {"bar": "missed, with an error in a change of 2.7% among films, against a bar of 2% and 22% for predicting no change", "least_change_taken_as_resolved": "4%"}, "mean coordination number": {"bar": "missed, with an error in a change of 13% (15% among films), against a bar of 10% and 69% for predicting no change", "least_change_taken_as_resolved": "17%"}}, "failed": {"Tauc gap, between like materials": "an error in a change of 29%, against a bar of 9% and 24% for predicting no change"}}, "atoms_in_the_cell": {"As": 32, "Ge": 7, "Se": 64}, "density_g_per_cm3": 4.223, "youngs_modulus_gpa": 12.488, "mean_coordination": 2.466, "mean_bond_length_angstrom": 2.414, "formation_energy_ev_per_atom": -0.058, "bulk_modulus_gpa": 10.115, "shear_modulus_gpa": 4.825, "failures": [], "structure_from_the_learned_potential": {"cubic_cell_side_angstrom": 14.611, "positions_angstrom": {"As": [[0.748, 11.145, 8.017], [11.641, 8.389, 2.13], [13.295, 10.693, 2.914], [9.816, 13.813, 9.865], [9.962, 8.643, 10.418], [13.959, 14.543, 8.49], [8.096, 14.42, 3.413], [8.601, 8.446, 3.144], [10.952, 1.155, 13.675], [11.999, 3.414, 6.126], [4.162, 4.92, 4.302], [1.758, 9.544, 4.948], [0.197, 6.862, 8.705], [9.496, 7.419, 13.476], [5.411, 10.914, 0.665], [7.689, 7.995, 9.656], [5.479, 2.014, 3.617], [1.75, 8.209, 10.237], [1.411, 0.743, 12.984], [5.472, 2.616, 11.54], [13.117, 13.196, 11.752], [0.912, 3.77, 0.357], [4.377, 3.37, 8.118], [14.539, 12.94, 0.568], [13.529, 3.464, 9.116], [8.295, 7.974, 6.378], [1.439, 1.781, 5.577], [2.162, 10.714, 14.545], [2.797, 10.22, 9.222], [4.546, 6.788, 8.614], [3.258, 1.771, 2.477], [12.797, 10.506, 5.37]], "Ge": [[12.054, 5.385, 3.655], [13.909, 6.357, 0.834], [4.172, 13.204, 12.568], [8.314, 0.006, 6.674], [6.314, 13.598, 9.223], [7.081, 4.943, 12.884], [5.376, 7.987, 3.89]], "Se": [[10.126, 13.985, 2.191], [5.844, 4.214, 2.726], [10.55, 6.135, 2.01], [11.154, 5.679, 5.825], [13.626, 9.79, 10.887], [10.22, 13.458, 7.483], [14.559, 5.212, 10.438], [12.889, 8.261, 9.2], [14.215, 0.211, 6.139], [3.696, 0.575, 13.81], [14.057, 6.597, 3.22], [11.343, 12.066, 10.487], [2.244, 0.168, 3.97], [0.583, 1.755, 9.467], [9.704, 9.614, 1.351], [7.964, 12.306, 10.309], [5.091, 3.894, 13.584], [3.484, 3.28, 10.353], [3.522, 1.489, 6.857], [2.224, 11.856, 12.378], [6.759, 1.015, 1.834], [10.926, 9.126, 5.043], [5.192, 12.635, 7.397], [7.262, 1.076, 8.507], [12.771, 8.19, 14.507], [4.017, 9.131, 14.458], [2.969, 5.277, 7.542], [0.891, 9.846, 2.701], [6.187, 6.796, 5.78], [8.706, 6.381, 8.189], [7.073, 7.278, 13.136], [10.086, 2.948, 12.325], [7.698, 10.37, 4.387], [7.089, 4.26, 10.631], [1.29, 3.113, 12.697], [8.873, 14.604, 13.357], [0.131, 0.707, 0.437], [13.116, 4.187, 0.318], [1.499, 6.105, 14.608], [3.588, 8.741, 7.499], [3.336, 6.962, 3.323], [9.105, 12.896, 0.4], [2.237, 3.77, 3.353], [13.667, 13.082, 2.793], [7.585, 9.657, 7.892], [6.67, 7.686, 1.936], [1.8, 11.748, 5.915], [6.641, 13.237, 5.594], [0.441, 8.468, 12.219], [10.327, 6.486, 11.406], [14.373, 8.717, 5.939], [6.099, 12.051, 13.218], [12.485, 3.06, 3.788], [3.462, 12.175, 1.336], [12.474, 12.463, 13.967], [3.63, 7.001, 10.894], [9.575, 9.661, 12.568], [12.388, 0.882, 11.739], [1.283, 13.225, 9.092], [5.324, 10.342, 4.127], [9.046, 4.17, 14.058], [8.955, 1.487, 4.928], [4.347, 14.137, 10.383], [14.196, 4.124, 6.904]]}}, "structure_relaxed_by_dft": {"cubic_cell_side_angstrom": 14.628, "positions_angstrom": {"As": [[0.677, 11.103, 8.035], [11.532, 8.381, 2.371], [13.48, 10.624, 2.745], [9.778, 13.818, 9.862], [9.967, 8.857, 10.492], [13.926, 0.012, 8.456], [8.13, 14.474, 3.329], [8.329, 8.452, 3.145], [10.962, 1.14, 13.648], [12.242, 3.297, 6.166], [4.119, 4.829, 4.366], [1.818, 9.535, 5.007], [0.449, 7.004, 8.869], [9.471, 7.488, 13.498], [5.261, 10.85, 0.658], [7.687, 8.284, 9.679], [5.527, 2.024, 3.511], [1.769, 8.347, 10.557], [1.427, 0.71, 12.992], [5.621, 2.497, 11.479], [13.078, 13.203, 11.794], [0.904, 3.737, 0.336], [4.463, 3.459, 8.133], [14.518, 12.981, 0.517], [13.718, 3.553, 9.106], [8.324, 8.045, 6.387], [1.489, 1.824, 5.558], [2.002, 10.711, 14.543], [2.764, 10.216, 9.251], [4.623, 6.899, 8.645], [3.256, 1.717, 2.428], [12.919, 10.395, 5.209]], "Ge": [[12.097, 5.307, 3.687], [13.911, 6.371, 0.817], [4.123, 13.116, 12.528], [8.265, 0.02, 6.674], [6.292, 13.611, 9.246], [7.172, 4.913, 12.877], [5.226, 7.962, 3.973]], "Se": [[10.158, 13.987, 2.127], [5.804, 4.28, 2.719], [10.521, 6.151, 2.129], [11.196, 5.496, 5.857], [13.567, 9.726, 11.059], [10.146, 13.436, 7.486], [0.14, 5.235, 10.477], [13.031, 8.252, 9.277], [14.208, 0.252, 6.106], [3.734, 0.513, 13.737], [14.01, 6.664, 3.213], [11.334, 12.081, 10.495], [2.287, 0.148, 4.008], [0.684, 1.751, 9.433], [9.59, 9.56, 1.427], [7.925, 12.308, 10.35], [5.324, 3.632, 13.621], [3.597, 3.225, 10.371], [3.638, 1.658, 6.756], [2.128, 11.82, 12.347], [6.91, 1.176, 1.73], [11.033, 8.958, 4.788], [5.176, 12.707, 7.394], [7.29, 1.073, 8.582], [12.851, 8.216, 14.416], [3.827, 9.1, 14.464], [3.035, 5.342, 7.608], [1.025, 9.685, 2.69], [6.208, 6.836, 5.808], [8.745, 6.606, 8.292], [7.035, 7.245, 13.125], [10.119, 2.919, 12.263], [7.482, 10.461, 4.333], [7.138, 4.253, 10.615], [1.369, 3.089, 12.707], [8.889, 14.594, 13.359], [0.198, 0.726, 0.476], [13.118, 4.19, 0.327], [1.508, 6.076, 0.025], [3.696, 8.832, 7.509], [3.173, 6.897, 3.536], [9.057, 12.881, 0.397], [2.21, 3.706, 3.298], [13.857, 13.015, 2.819], [7.735, 9.852, 7.798], [6.424, 7.703, 1.935], [1.606, 11.775, 5.88], [6.566, 13.347, 5.567], [0.051, 8.406, 12.643], [10.346, 6.659, 11.406], [14.431, 8.63, 5.923], [6.025, 11.929, 13.191], [12.657, 3.006, 3.796], [3.352, 12.193, 1.274], [12.363, 12.608, 14.038], [3.766, 7.156, 10.892], [9.553, 9.775, 12.7], [12.408, 0.875, 11.687], [1.176, 13.226, 9.075], [5.132, 10.328, 4.212], [9.268, 4.327, 13.954], [9.025, 1.446, 4.93], [4.222, 13.926, 10.291], [14.384, 4.231, 6.89]]}}, "run_times": ["melt and quench on a learned NEP in LAMMPS, and an anneal on PET-MAD-S 1.6, 6 runs (97 to 103 atoms): 962 to 1,204 s each on 4 vCPUs (AMD EPYC).", "r²SCAN+rVV10 relaxation in VASP, 6 runs (97 to 103 atoms): 338 to 2,059 s each on 16 vCPUs (AMD EPYC, Intel Xeon).", "r²SCAN response to a field in VASP, 3 runs (97 to 103 atoms): 1,924 to 2,221 s each on 16 vCPUs (AMD EPYC).", "r²SCAN+rVV10 force constants in VASP, 3 runs (97 to 103 atoms): 623 to 810 s each on 16 vCPUs (AMD EPYC).", "r²SCAN+rVV10 elastic constants in VASP, 6 runs (97 to 103 atoms): 847 to 1,156 s each on 16 vCPUs (AMD EPYC, Intel Xeon).", "HSE06 levels in VASP, 4 runs (97 to 103 atoms): 161 to 304 s each on 16 vCPUs (AMD EPYC, Intel Xeon).", "r²SCAN optical spectrum in VASP, 4 runs (97 to 103 atoms): 365 to 604 s each on 16 vCPUs (AMD EPYC, Intel Xeon).", "r²SCAN response to a field in VASP, with no result: 161 s on 16 vCPUs (AMD EPYC)."]}